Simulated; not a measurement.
{"formula": "ZnCo3Fe8O16", "space_group": "P-4m2", "property": "band gap and magnetic moments under pressure", "method": {"name": "r²SCAN+U (U = 2.3 eV on Co and 2.5 eV on Fe), from cells of slightly less and more volume with the shape and atoms relaxed, at 0 K", "program": "dft", "known_error": "In our tests of r²SCAN on nine mostly stiff crystals without moments, the gap's dE/d ln V was on average 1.0 eV from the measured one and its dE/dP 7 meV per GPa, though a soft crystal's error per GPa can be many times that, and those tests say nothing of a magnet's slopes."}, "notes": ["The remaining notes are on the crystal's structure and ground state.", "In our tests on oxides, the gap in r²SCAN with a U missed measured ones by 0.5 eV on average, and was about as often too wide as too narrow.", "r²SCAN+U can choose the wrong magnetic order, or give one to a crystal that really has none."], "values": {"gap_slope_with_pressure_meV_per_GPa": -21.0, "gap_slope_with_log_volume_eV": 3.86, "least_direct_gap_slope_with_log_volume_eV": null, "log_moment_slope_with_log_volume": 0.1, "hydrostatic_bulk_modulus_GPa": 184}, "structure": {"cell": {"a": 5.977, "c": 8.452}, "sites": [["Zn", "1a", 0, 0, 0], ["Co", "1c", 0.5, 0.5, 0.5], ["Co", "2g", 0, 0.5, 0.2498], ["Fe", "4j", 0.2498, 0, 0.375], ["Fe", "4k", 0.2502, 0.5, 0.8752], ["O", "4j", 0.2306, 0, 0.6152], ["O", "4j", 0.2695, 0, 0.1346], ["O", "4k", 0.2305, 0.5, 0.6348], ["O", "4k", 0.2697, 0.5, 0.1153]], "relaxed_in": "r²SCAN+U (U = 2.3 eV on Co and 2.5 eV on Fe)", "starting_structure": "a calculated one from the Materials Project"}, "ground_state": {"method": "r²SCAN+U", "program": "dft", "energy_above_hull_meV_per_atom": 8, "band_gap_eV": 0.98, "magnetic_order": "ferrimagnetic"}, "notes_on_the_results": {"notes": ["With 2% less and more volume (steps of 0.02 in ln V), and the shape and atoms relaxed, in the same magnetic order, the pressure changes by +3.83 and −3.52 GPa, which is a bulk modulus of 184 GPa. Each 1% of volume changes a by 0.34% and c by 0.33%.", "The r²SCAN+U gap changes by −78 meV when squeezed and by +76 meV when stretched, so dE/d ln V is 3.86 eV and dE/dP is −21.0 meV per GPa.", "The least direct gap is given no slope, since the cell folds the bands of a smaller one.", "The integral of the spin density's size, which is 1.68 μB per atom, changes by −0.21% when squeezed and by +0.19% when stretched, so d ln m/d ln V is 0.10. The net moment doesn't change."]}, "run_times": {"this_property": ["r²SCAN+U relaxation in a fixed cell, 5 runs (28 atoms, 150 k-points, spin-polarised): from 46 s (2 steps) to 62 s (3 steps) on 16 vCPUs (AMD EPYC), summing to 4.6 min.", "r²SCAN+U single point with band energies, 3 runs (28 atoms, 150 k-points, bands at 15 k-points, spin-polarised): 20 to 66 s each on 16 vCPUs, summing to 1.9 min.", "Together these used 1.7 vCPU-hours."]}}